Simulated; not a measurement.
{"formula": "MgV4O10", "space_group": "Pmm2", "property": "magnetic ground state among collinear orders", "method": {"name": "r²SCAN+U (U = 1 eV on V)", "program": "dft", "known_error": "On oxides and halides with a U in our tests, it told rightly whether a magnet has a net moment or is an antiferromagnet in 158 of 184, missed measured ordered moments by 0.3 μB on average, and gave an order to 10 of 11 that really have none. Its competing phases and elements may have used any of our builds. Put on one zero, their energies agreed within 0.13 meV per atom in nine of ten, but about one magnetic run in fifty ended in another state."}, "notes": ["The moments are spins alone, and a site's is that within a sphere whose radius is about 0.4 of its atom's shortest bond.", "A label such as V2 counts that element's sites, in the structure's order.", "A U can give moments to a compound with one d electron that really has none, as it does the metal SrVO₃, and VO₂, whose ions really pair."], "caution": "Some of these results are doubtful; see the notes after them.", "structure": {"cell": {"a": 3.497, "b": 11.318, "c": 4.671}, "sites": [["Mg", "1a", 0, 0, 0], ["V", "2g", 0, 0.3481, 0.1614], ["V", "2h", 0.5, 0.1529, 0.4155], ["O", "1b", 0, 0.5, 0.2568], ["O", "1c", 0.5, 0, 0.2438], ["O", "2g", 0, 0.1726, 0.2543], ["O", "2g", 0, 0.3461, 0.8241], ["O", "2h", 0.5, 0.1201, 0.7577], ["O", "2h", 0.5, 0.3211, 0.2888]], "relaxed_in": "r²SCAN+U (U = 1 eV on V)", "starting_structure": "a calculated one from the Alexandria database"}, "values": {"magnetic_order": "antiferromagnetic", "kind_of_order_is_decided_in_this_method": true, "net_moment_μB_per_formula_unit": 0.0, "site_moments_μB": {"V2": [0.7, -0.7], "O5": [0.08, -0.08]}, "list_of_orders": [{"order": "spins opposed in all of the V2–V2 pairs at 3.46 Å, all at 3.50 Å, none at 4.68 Å and all at 7.86 Å", "energy_meV_per_magnetic_atom": -11.3}, {"order": "the ground state's order (spins opposed in all of the V2–V2 pairs at 3.46 Å, all at 3.50 Å, none at 4.68 Å and none at 7.86 Å)", "energy_meV_per_magnetic_atom": -11.3}, {"order": "spins opposed in all of the V2–V2 pairs at 3.46 Å, all at 3.50 Å, all at 4.68 Å and all at 7.86 Å", "energy_meV_per_magnetic_atom": -11.2}, {"order": "spins opposed in all of the V2–V2 pairs at 3.46 Å, all at 3.50 Å, all at 4.68 Å and none at 7.86 Å", "energy_meV_per_magnetic_atom": -11.2}, {"order": "parallel spins", "energy_meV_per_magnetic_atom": 0}]}, "ground_state": {"method": "r²SCAN+U", "program": "dft", "energy_above_hull_meV_per_atom": 87}, "notes_on_the_results": {"notes": ["By their coarse meshes of k-points, the list's energies can be several meV off.", "Another structure of this formula, one from the Materials Project in space group P-1, lies 67 meV per atom below the crystal.", "Spins are opposed in all of the V2–V2 pairs at 3.46 Å and in all at 3.50 Å. The spins form (110) layers 1.0 to 2.3 Å apart, two up and two down.", "This is the lowest state found from 17 collinear starts. The list's distances and energies, per magnetic atom, are from rougher runs with fewer k-points, on the structure relaxed from parallel spins. With the two compared states relaxed and with the full k-points, this state lies 11.9 meV per magnetic atom below parallel spins. The list leaves out further states, from −8.9 up. The atoms that count as magnetic here are half of the V.", "The electrons with a U may settle in several states, and this is the lowest that a search found in this cell."]}}